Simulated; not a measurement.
{"material": "amorphous SiO₂/largely crystalline HfO₂ with an oxide layer of 75% Ba and 25% Ta", "family": "dipole layers between amorphous silica and largely crystalline hafnia", "design": {"dopant": "Ta", "codopant": "Ba", "share": 75}, "added_cations_1e14_per_cm2": {"Ba": 5.44, "Ta": 1.81}, "method": "Learned potentials made this structure. NEP89 quenched the two films, and PET-MAD relaxed them, and then, with every mass set to 25 u, melted the middle of the stack at 5000 K, held it at 3200 K for 4.5 ps, cooled it to 1400 K in 9 ps and then to 100 K, and relaxed it. r²SCAN at 500 eV (PAW, Γ point, dipole correction) then relaxed it for up to 12 steps, towards 0.12 eV/Å. Atoms tagged 0 stayed where the potentials put them, and those tagged 2 moved as one body. The undoped stacks' and crystalline oxides' values were calculated beforehand in the DFT code, with the same PAW files. A threshold shift is the vacuum step of a blank, which is the same stack with a layer of HfO₂, less this stack's.", "check_against_measurements": "This method missed its check: for six elements, differences between mean shifts were 0.32 V off, where 0.25 was allowed and predicting no change gives 0.44. That supports a large change's direction, and not its size. The other quantities are unchecked. No measured shift was compared for Ba.", "limits": "There is no silicon channel, gate metal or fixed charge, and the layer was put at the interface by hand. The potentials have no explicit long-range electrostatics. PET-MAD's energies favour large dipoles more than r²SCAN's do, so it probably exaggerates differences between layers. The slab's free faces can set its gap. The melt's height is fixed by an assumed volume for each oxide, which the added thickness mostly repeats.", "note": "This is one small glass. Its step scatters from glass to glass by 0.6 to 1.2 V, depending on the layer, so only the mean of many is a prediction. A state's shares are as the DFT code divides it among the atoms, and another division would give other shares.", "zero_of_the_shifts": "The blank only adds HfO₂ to HfO₂, which should shift nothing, yet its vacuum step lies 0.26 ± 0.05 V from that of the stack with no layer, for an unknown cause. So the zero of these shifts is unsure by about that much, and those from the blank were mostly more negative than the measured ones.", "threshold_shift_of_all_cells_V": {"mean": -1.09, "standard_error": 0.079, "cells": 127, "mean_from_the_stack_with_no_layer": -0.825}, "r2SCAN": {"vacuum_step_hafnia_less_silica_eV": 0.389, "slab_gap_eV": 4.05, "highest_filled_state_shares": {"Si": 0.0, "O": 0.96, "Hf": 0.04, "Ba": 0.0, "Ta": 0.0}, "lowest_empty_state_shares": {"Si": 0.19, "O": 0.72, "Hf": 0.01, "Ba": 0.08, "Ta": 0.0}, "threshold_shift_V": -2.531, "largest_force_left_eV_per_angstrom": 0.118, "dopants": {"Ba": {"effective_coordination_number": 4.67, "oxygen_bond_angstrom": 2.654, "share_of_its_oxygens_on_Si": 0.77, "share_of_its_oxygens_on_Hf": 0.23}, "Ta": {"effective_coordination_number": 4.6, "oxygen_bond_angstrom": 1.91, "share_of_its_oxygens_on_Si": 0.4, "share_of_its_oxygens_on_Hf": 0.4}}, "Si_O_Si_bridges": 39, "oxygens_on_one_Si": 18, "O_O_bonds": 0}, "structure_from_the_learned_potentials": {"cell_angstrom": [10.5, 10.5, 30.0], "elements": "Si Si O O O Si O Si Si O O Si O O Si O O O O O O Si O O Si Si Si Si O O O Si O O O O Si O Si O O O O O Si O O O Si O O Si O Si O O Si O O O Si O Si O O O O O Si O Si O Hf O Hf O O O O O O O O O Hf Hf Hf Hf O O O O O O O Hf Hf Hf O O O O O Hf Hf O O O O Hf O Hf O O O Hf O Hf Hf O Hf O O Hf O O O O Hf Hf Hf O Hf O O O O O Hf O Hf O O O O Ba O Ta O Ba Ba O Ba O O Ta O O O O O Ba Ba", "tags": "1101001110111000010010110100001001100010000000110111110001011111001110111111111111212121212221121122212222212222121221221212122121211121211112221111111111111111111", "positions_angstrom": [[7.874, 8.208, 16.604], [5.753, 7.57, 9.623], [6.332, 1.3, 5.312], [4.378, 3.021, 15.124], [5.314, 8.679, 8.52], [4.929, 1.329, 6.166], [9.069, 1.605, 13.223], [7.536, 3.614, 10.614], [3.535, 0.753, 11.257], [9.841, 3.925, 7.039], [4.611, 1.778, 11.907], [1.48, 1.359, 18.017], [1.554, 5.848, 12.727], [1.359, 10.039, 5.559], [8.41, 9.022, 7.506], [3.289, 8.158, 5.739], [5.456, 6.79, 6.535], [5.906, 3.77, 10.624], [3.045, 9.826, 7.752], [9.927, 9.384, 7.077], [4.53, 6.635, 10.145], [8.284, 3.799, 7.501], [0.987, 3.614, 11.488], [1.611, 9.04, 14.384], [10.483, 0.13, 6.204], [2.938, 9.834, 13.97], [7.74, 1.018, 6.086], [6.879, 6.454, 7.23], [4.402, 2.863, 6.246], [0.426, 1.409, 7.074], [2.38, 1.609, 10.494], [3.821, 6.833, 6.518], [3.861, 0.31, 5.476], [8.284, 10.136, 11.611], [1.501, 3.361, 14.252], [8.003, 7.577, 6.901], [0.567, 2.962, 7.465], [3.082, 6.84, 7.996], [0.932, 2.295, 10.521], [7.867, 2.301, 7.073], [8.279, 9.181, 9.098], [9.19, 0.723, 5.333], [6.716, 6.516, 8.849], [3.444, 5.372, 5.892], [4.472, 10.071, 8.525], [1.948, 3.514, 6.891], [1.002, 10.456, 18.677], [4.271, 10.42, 10.074], [2.856, 9.693, 6.121], [4.243, 8.903, 14.289], [7.809, 2.04, 10.859], [3.473, 5.811, 9.201], [6.538, 8.28, 10.845], [8.86, 1.156, 11.721], [8.104, 3.951, 9.093], [0.556, 2.949, 9.083], [3.469, 4.04, 6.841], [9.071, 7.671, 11.203], [7.447, 10.14, 6.868], [1.226, 1.386, 16.443], [4.997, 3.352, 11.91], [2.941, 10.256, 12.353], [2.136, 4.788, 11.731], [3.62, 4.199, 11.947], [3.98, 4.497, 8.346], [5.157, 0.792, 7.699], [2.228, 5.444, 10.161], [10.31, 1.233, 10.937], [5.488, 4.138, 14.735], [7.414, 4.981, 6.805], [8.143, 8.819, 10.694], [8.361, 4.568, 11.584], [7.58, 6.367, 20.611], [2.376, 7.779, 21.066], [7.631, 1.163, 20.521], [2.213, 5.292, 20.633], [9.376, 2.491, 21.107], [5.859, 5.283, 20.832], [0.711, 5.376, 18.542], [2.367, 10.472, 20.841], [4.072, 4.644, 19.114], [5.682, 2.777, 17.567], [2.351, 9.51, 24.679], [5.869, 7.805, 20.977], [2.349, 2.825, 23.154], [2.153, 3.956, 18.992], [5.848, 8.074, 23.159], [9.309, 9.042, 19.26], [4.099, 6.671, 22.673], [5.739, 2.541, 20.883], [9.35, 9.506, 24.684], [7.598, 9.193, 22.867], [2.348, 1.449, 24.626], [9.39, 7.824, 21.071], [6.919, 3.918, 15.486], [4.101, 0.16, 24.251], [2.453, 8.988, 19.461], [9.2, 5.392, 18.013], [2.349, 6.7, 24.629], [0.599, 9.193, 22.864], [0.602, 6.672, 22.673], [7.808, 1.224, 16.177], [0.599, 3.943, 22.861], [5.849, 2.826, 23.154], [7.6, 0.159, 24.252], [2.347, 4.258, 24.68], [7.598, 6.673, 22.673], [7.705, 2.446, 18.982], [4.098, 1.422, 22.67], [7.6, 5.409, 24.253], [0.602, 1.421, 22.668], [9.349, 2.825, 23.153], [9.332, 5.42, 20.198], [5.85, 4.254, 24.683], [5.755, 0.075, 20.727], [4.099, 5.409, 24.255], [7.6, 1.421, 22.669], [5.884, 8.98, 19.297], [0.6, 5.409, 24.252], [9.35, 6.696, 24.627], [0.502, 1.39, 20.649], [4.1, 3.944, 22.866], [3.102, 0.766, 14.772], [9.349, 8.075, 23.158], [4.145, 10.103, 18.872], [4.102, 9.196, 22.862], [9.349, 1.445, 24.622], [2.342, 3.859, 16.903], [2.35, 8.076, 23.157], [3.984, 1.102, 20.453], [0.6, 0.16, 24.25], [7.309, 5.062, 18.693], [4.049, 6.268, 20.562], [2.972, 1.841, 18.537], [5.849, 9.503, 24.688], [4.002, 7.599, 19.065], [9.35, 4.256, 24.681], [2.345, 2.604, 20.935], [5.892, 3.809, 19.326], [6.387, 8.561, 17.269], [0.559, 6.478, 20.501], [5.85, 1.444, 24.621], [7.6, 3.944, 22.864], [5.846, 6.695, 24.629], [9.497, 0.044, 20.603], [9.881, 10.269, 14.965], [4.913, 5.629, 14.765], [7.533, 2.777, 17.02], [9.195, 3.8, 16.873], [5.404, 0.161, 16.013], [2.517, 6.617, 14.988], [9.123, 9.089, 17.238], [9.4, 3.988, 13.948], [0.576, 2.467, 18.848], [7.708, 8.664, 15.051], [2.528, 2.606, 15.492], [0.654, 7.97, 19.11], [7.55, 10.188, 19.124], [5.907, 3.742, 13.177], [7.795, 7.657, 19.145], [8.527, 6.675, 16.653], [6.25, 7.412, 13.498], [10.009, 5.825, 10.069]]}, "structure_after_r2SCAN": {"cell_angstrom": [10.5, 10.5, 30.0], "elements": "Si Si O O O Si O Si Si O O Si O O Si O O O O O O Si O O Si Si Si Si O O O Si O O O O Si O Si O O O O O Si O O O Si O O Si O Si O O Si O O O Si O Si O O O O O Si O Si O Hf O Hf O O O O O O O O O Hf Hf Hf Hf O O O O O O O Hf Hf Hf O O O O O Hf Hf O O O O Hf O Hf O O O Hf O Hf Hf O Hf O O Hf O O O O Hf Hf Hf O Hf O O O O O Hf O Hf O O O O Ba O Ta O Ba Ba O Ba O O Ta O O O O O Ba Ba", "tags": "1101001110111000010010110100001001100010000000110111110001011111001110111111111111212121212221121122212222212222121221221212122121211121211112221111111111111111111", "positions_angstrom": [[7.903, 7.816, 16.638], [5.748, 7.568, 9.622], [6.332, 1.3, 5.312], [4.187, 3.187, 15.103], [5.314, 8.679, 8.52], [4.929, 1.329, 6.166], [9.063, 1.548, 13.275], [7.537, 3.642, 10.628], [3.515, 0.73, 11.23], [9.841, 3.925, 7.039], [4.568, 1.8, 11.822], [1.534, 0.971, 18.06], [1.532, 5.835, 12.658], [1.359, 10.039, 5.559], [8.41, 9.022, 7.506], [3.289, 8.158, 5.739], [5.456, 6.79, 6.535], [5.908, 3.822, 10.641], [3.045, 9.826, 7.752], [9.927, 9.384, 7.077], [4.522, 6.637, 10.137], [8.284, 3.799, 7.501], [1.046, 3.545, 11.501], [1.591, 9.048, 14.359], [10.483, 0.13, 6.204], [2.928, 9.838, 13.963], [7.74, 1.018, 6.086], [6.879, 6.454, 7.23], [4.402, 2.863, 6.246], [0.426, 1.409, 7.074], [2.334, 1.512, 10.433], [3.821, 6.833, 6.518], [3.861, 0.31, 5.476], [8.202, 10.171, 11.598], [1.284, 3.337, 14.435], [8.003, 7.577, 6.901], [0.567, 2.962, 7.465], [3.082, 6.84, 7.996], [0.916, 2.257, 10.512], [7.867, 2.301, 7.073], [8.279, 9.181, 9.098], [9.19, 0.723, 5.333], [6.716, 6.516, 8.849], [3.444, 5.372, 5.892], [4.472, 10.071, 8.525], [1.948, 3.514, 6.891], [1.089, 10.017, 18.603], [4.278, 10.392, 10.071], [2.856, 9.693, 6.121], [4.196, 8.867, 14.316], [7.789, 2.077, 10.915], [3.473, 5.808, 9.198], [6.532, 8.282, 10.831], [8.834, 1.163, 11.761], [8.104, 3.951, 9.093], [0.556, 2.949, 9.083], [3.469, 4.04, 6.841], [9.07, 7.731, 11.245], [7.447, 10.14, 6.868], [1.305, 1.11, 16.483], [5.001, 3.351, 11.913], [2.959, 10.231, 12.339], [2.146, 4.754, 11.707], [3.644, 4.237, 11.973], [3.98, 4.497, 8.346], [5.157, 0.792, 7.699], [2.232, 5.402, 10.136], [10.261, 1.237, 10.933], [5.458, 4.113, 14.739], [7.414, 4.981, 6.805], [8.124, 8.845, 10.7], [8.364, 4.593, 11.596], [7.511, 5.935, 20.704], [2.309, 7.344, 21.135], [7.567, 0.748, 20.572], [2.157, 4.869, 20.782], [9.296, 2.037, 21.161], [5.815, 4.831, 20.914], [0.642, 4.932, 18.718], [2.289, 10.042, 20.899], [4.014, 4.258, 19.226], [5.54, 2.459, 17.579], [2.274, 9.042, 24.761], [5.77, 7.351, 21.062], [2.272, 2.358, 23.236], [2.113, 3.548, 19.168], [5.772, 7.607, 23.241], [9.21, 8.589, 19.333], [4.022, 6.204, 22.755], [5.666, 2.081, 20.939], [9.274, 9.038, 24.766], [7.522, 8.726, 22.949], [2.272, 0.982, 24.708], [9.299, 7.376, 21.145], [6.811, 3.728, 15.568], [4.024, -0.307, 24.333], [2.386, 8.562, 19.524], [9.162, 4.926, 18.115], [2.273, 6.232, 24.711], [0.522, 8.725, 22.946], [0.525, 6.204, 22.754], [7.543, 0.921, 16.146], [0.522, 3.475, 22.943], [5.772, 2.359, 23.236], [7.524, -0.309, 24.334], [2.27, 3.79, 24.762], [7.521, 6.206, 22.755], [7.56, 2.007, 18.993], [4.021, 0.954, 22.752], [7.523, 4.942, 24.334], [0.525, 0.954, 22.75], [9.273, 2.358, 23.235], [9.245, 4.984, 20.293], [5.774, 3.787, 24.765], [5.688, -0.403, 20.812], [4.022, 4.942, 24.337], [7.524, 0.954, 22.751], [5.834, 8.526, 19.374], [0.523, 4.941, 24.334], [9.273, 6.229, 24.709], [0.448, 0.958, 20.723], [4.023, 3.476, 22.948], [3.15, 0.767, 14.739], [9.273, 7.608, 23.24], [4.098, 9.678, 18.926], [4.026, 8.728, 22.944], [9.273, 0.978, 24.704], [2.294, 3.551, 17.089], [2.274, 7.608, 23.239], [3.938, 0.65, 20.556], [0.524, -0.307, 24.332], [7.25, 4.609, 18.723], [3.996, 5.854, 20.653], [3.004, 1.461, 18.648], [5.772, 9.036, 24.77], [3.947, 7.18, 19.137], [9.273, 3.788, 24.763], [2.277, 2.168, 21.028], [5.823, 3.399, 19.408], [6.398, 8.185, 17.245], [0.494, 6.052, 20.594], [5.774, 0.976, 24.703], [7.523, 3.476, 22.946], [5.77, 6.227, 24.711], [9.473, -0.389, 20.6], [9.795, 10.124, 15.095], [5.036, 5.656, 14.698], [7.378, 2.471, 17.031], [9.122, 3.371, 16.921], [5.129, -0.102, 16.413], [2.577, 6.622, 14.864], [9.094, 8.74, 17.319], [9.247, 3.94, 14.09], [0.579, 2.017, 18.92], [7.915, 8.197, 15.061], [2.435, 2.522, 15.539], [0.572, 7.562, 19.206], [7.473, 9.773, 19.2], [5.907, 3.647, 13.204], [7.655, 7.249, 19.24], [8.574, 6.285, 16.802], [6.228, 7.506, 13.472], [10.028, 5.853, 10.2]]}, "run_times": ["melt and quench of 2 cells with the learned potential PET-MAD, 64 runs (163 atoms): 2,052 to 5,131 s each on 4 vCPUs (AMD EPYC, Intel Xeon).", "r²SCAN relaxation, 128 runs (163 atoms): 124 to 1,197 s each on 16 vCPUs (AMD EPYC, Intel Xeon).", "HSE06 single point, 4 runs (163 atoms): 412 to 1,347 s each on 16 vCPUs (AMD EPYC, Intel Xeon)."]}